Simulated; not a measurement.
{"formula": "LiGdNiGe", "space_group": "F-43m", "property": "effective masses", "method": {"name": "r²SCAN without spin–orbit coupling or phonons, as the bare bands' conductivity masses, averaged over each edge's carriers at 300 K", "program": "The DFT code and BoltzTraP2 26.3.1", "known_error": "We have no test on magnets, whose masses depend strongly on the functional."}, "notes": ["The distance to the next band is the least at one k-point, among the states within 0.1 eV of the edge.", "The masses are averaged over magnetic domains.", "Spin–orbit coupling on its heavy atoms can change the masses markedly.", "The moments are held in their order, which a real crystal may have lost at 300 K. Another order, even of nearly the same energy, can halve or double a heavy mass.", "The remaining notes are on the crystal's structure and ground state.", "In an intermetallic compound, boride, carbide or silicide of a transition metal, the gap in r²SCAN can be too wide as well as too narrow.", "r²SCAN can choose the wrong magnetic order, or give one to a crystal that really has none."], "structure": {"cell": {"a": 6.312}, "sites": [["Li", "4a", 0, 0, 0], ["Gd", "4c", 0.25, 0.25, 0.25], ["Ni", "4b", 0.5, 0.5, 0.5], ["Ge", "4d", 0.75, 0.75, 0.75]], "relaxed_in": "r²SCAN", "starting_structure": "a calculated one from the Alexandria database"}, "values": {"electron_mass_mₑ": 0.67, "electron_density_of_states_mass_mₑ": 3.1, "effective_density_of_conduction_states_at_300_K_per_cm3": 1.3e+20, "distance_to_the_next_conduction_band_of_its_spin_eV": 0.82, "hole_mass_mₑ": 0.4, "hole_density_of_states_mass_mₑ": 1.8, "effective_density_of_valence_states_at_300_K_per_cm3": 6.2e+19, "distance_to_the_next_valence_band_of_its_spin_eV": 0.11}, "ground_state": {"method": "r²SCAN", "program": "dft", "energy_above_hull_meV_per_atom": 79, "magnetic_order": "antiferromagnetic"}, "notes_on_the_results": {"notes": ["The magnetic cell is twice as large as the crystal's primitive cell. That folds the bands, so the next band can be the same one, brought from another wavevector."]}, "run_times": {"this_property": ["r²SCAN single point with band energies, 6 runs (8 atoms, 432 k-points, spin-polarised): from 16 s (bands at 58 k-points) to 47 s (bands at 244 k-points) on 16 vCPUs, summing to 3.0 min.", "r²SCAN single point with band energies (8 atoms, 432 k-points, bands at 2 k-points, spin-polarised): 20 s on 4 vCPUs (Intel Xeon).", "BoltzTraP2, band interpolation and Boltzmann transport (8 atoms, 12 bands, 808 irreducible k-points): 70 s on 4 vCPUs (AMD EPYC).", "Together these used 54 vCPU-minutes."]}}